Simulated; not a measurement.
{"formula": "C7H16N2O9", "space_group": "P2_12_12", "property": "effective masses", "method": {"name": "r²SCAN+rVV10 without spin–orbit coupling or phonons, as the bare bands' conductivity masses, averaged over each edge's carriers at 300 K", "program": "The DFT code and BoltzTraP2 26.3.1"}, "notes": ["A carrier's mass is the harmonic mean over directions.", "The distance to the next band is the least at one k-point, among the states within 0.1 eV of the edge.", "Values are capped at 50 mₑ. A heavier mass is only rough, and the interpolation's noise can make it far too light.", "Coordinates of k are in the reciprocal axes of the conventional cell.", "The remaining notes are on the crystal's structure and ground state.", "In a crystal of molecules, the gap in r²SCAN+rVV10 was typically 35 to 45% narrower than by G₀W₀ in our tests."], "caution": "The crystal's structure or ground state is in some doubt; see the notes after the results.", "values": {"electron_mass_mₑ": 7.7, "electron_masses_by_direction_mₑ": {"along c": 3.5, "along a": 9.8, "along b": "over 50"}, "electron_density_of_states_mass_mₑ": 11, "effective_density_of_conduction_states_at_300_K_per_cm3": 9e+20, "conduction_bottom_at": "near k = (0.33, 0, 0)", "distance_to_the_next_conduction_band_eV": 0.0, "hole_mass_mₑ": 4.2, "hole_masses_by_direction_mₑ": {"along c": 1.6, "along b": 19, "along a": 42}, "hole_density_of_states_mass_mₑ": 6.8, "effective_density_of_valence_states_at_300_K_per_cm3": 4.5e+20, "valence_top_at": "zone-boundary point k = (0, 0, 0.5)", "distance_to_the_next_valence_band_eV": 0.0}, "structure": {"cell": {"a": 6.253, "b": 16.39, "c": 5.609}, "sites": [["C", "2a", 0, 0, 0.1056], ["C", "4c", 0.1398, 0.9476, 0.9462], ["C", "4c", 0.1712, 0.6885, 0.2834], ["C", "4c", 0.1923, 0.7259, 0.5353], ["H", "4c", 0.0599, 0.5428, 0.4712], ["H", "4c", 0.0459, 0.9035, 0.8458], ["H", "4c", 0.0991, 0.0388, 0.2199], ["H", "4c", 0.0689, 0.3891, 0.0255], ["H", "4c", 0.1385, 0.437, 0.7753], ["H", "4c", 0.1955, 0.7005, 0.8703], ["H", "4c", 0.225, 0.9861, 0.8194], ["H", "4c", 0.2462, 0.847, 0.1494], ["O", "2b", 0, 0.5, 0.5748], ["O", "4c", 0.1343, 0.6139, 0.2612], ["O", "4c", 0.1895, 0.6716, 0.7063], ["O", "4c", 0.1916, 0.7385, 0.1148], ["O", "4c", 0.2085, 0.7994, 0.5627], ["N", "4c", 0.1968, 0.402, 0.9152]], "relaxed_in": "r²SCAN+rVV10", "starting_structure": "a measured one from the Crystallography Open Database"}, "ground_state": {"method": "r²SCAN+rVV10", "program": "dft", "energy_above_hull_meV_per_atom": 110, "magnetic_order": "none"}, "notes_on_the_results": {"notes": ["Electrons, whose edge lies at a point near k = (0.33, 0, 0): 3.53 mₑ along c, 9.83 along a and 160 along b, with a harmonic mean of 7.67. Their density-of-states mass, with all bands and valleys, is 10.9 mₑ. At the edge's own wavevector, the next band lies 0.02 eV higher. Among the states within 0.1 eV of the edge, that vertical distance falls to zero.", "The remaining notes are on the crystal's structure and ground state.", "Its volume ends 7% smaller and its cell's a ends 8% shorter than in the measured structure from which it began. The calculation leaves out thermal and zero-point expansion."], "on_the_method": {"known_error": "We have no test on crystals of molecules or on bands as narrow as its electrons' and holes', whose masses depend strongly on the functional, and whose real carriers often hop as small polarons."}}, "run_times": {"this_property": ["r²SCAN+rVV10 single point with band energies, 6 runs (68 atoms, 18 k-points): from 9 s (bands at 1 k-point) to 2.3 min (bands at 320 k-points) on 16 vCPUs (AMD EPYC), summing to 7.4 min.", "BoltzTraP2, band interpolation and Boltzmann transport (68 atoms, 8 bands, 389 irreducible k-points): 4 s on 4 vCPUs (AMD EPYC).", "Together these used 2.0 vCPU-hours."]}}